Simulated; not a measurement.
{"formula": "Zr3NiRhAuAl3", "space_group": "P-6", "property": "relaxed structure and formation energy", "method": {"name": "r²SCAN", "program": "our DFT code", "known_error": "On alloys and other crystals with few anions or none in our tests, it missed measured formation enthalpies by 0.05 eV per atom and volumes by 1.5% on average. Its competing phases and elements may have used any of our builds. Put on one zero, their energies agreed within 0.13 meV per atom in nine of ten, but about one magnetic run in fifty ended in another state."}, "notes": ["A learned potential took the relaxation's first steps, and DFT finished it. No distortion of lower symmetry was looked for, except any that an order of spins or orbitals brings, so the crystal may be unstable against one.", "The values with spin–orbit coupling rest on a further run, with no atom moved. All the others leave it out. In our tests on six compounds, our DFT code and VASP differed by 0.01 eV per atom on average in the coupling's effect on the formation energy.", "The hull is built from a list of measured and predicted phases of these elements, in the same method. Most of those were relaxed by a learned potential and then loosely by DFT, which in a few left the potential's cell as it was.", "In our tests the cohesive energies of 22 transition metals missed by 0.4 eV per atom on average, and a compound carries its elements' errors in proportion.", "The states at the Fermi level are averaged over about 0.1 eV.", "The formation energy is relative to ω-Zr (lower in r²SCAN than its usual form), ferromagnetic fcc Ni, fcc Rh, fcc Au and fcc Al.", "Our list of phases has no other structure of this formula, so none was compared."], "values": {"formation_energy_eV_per_atom": -0.79, "energy_above_hull_meV_per_atom": 5, "cohesive_energy_eV_per_atom": 5.39, "band_gap_eV": 0.0, "states_at_fermi_level_per_eV_per_atom": 0.26, "unenhanced_sommerfeld_coefficient_mJ_per_K2_per_mol_of_atoms": 0.62, "density_g_per_cm3": 7.65, "volume_Å3_per_atom": 17.21, "magnetic_order": "none", "formation_energy_with_spin_orbit_eV_per_atom": -0.803, "band_gap_with_spin_orbit_eV": 0.0, "states_at_fermi_level_with_spin_orbit_per_eV_per_atom": 0.27, "dimensions_of_bonding": 3, "is_polar": false, "nearest_neighbours_Å": {"Ni–Al": 2.47, "Zr–Rh": 2.73, "Au–Al": 2.74}, "neighbours": {"Zr": "2 Rh at 2.73 Å, 1 Ni at 2.83 Å, 2 Au at 2.88 Å, 6 Al (2 at 3.00, 2 at 3.07 and 2 at 3.12 Å) and 4 Zr (2 at 3.54 and 2 at 3.61 Å)", "Ni": "6 Al at 2.47 Å and 3 Zr at 2.83 Å", "Rh": "6 Zr at 2.73 Å and 3 Al at 2.77 Å", "Au": "3 Al at 2.74 Å and 6 Zr at 2.88 Å", "Al": "2 Ni at 2.47 Å (91° apart), 1 Au at 2.74 Å, 1 Rh at 2.77 Å, 2 Al at 2.98 Å and 6 Zr (2 at 3.00, 2 at 3.07 and 2 at 3.12 Å)"}, "shortest_distances_of_other_pairs_Å": {"Ni–Ni": 3.54, "Rh–Rh": 3.54, "Au–Au": 3.54}, "lowest_mixture_of_other_formulas": [{"formula": "Zr3RhAu2Al3", "space_group": "P-62m", "share_of_atoms": 0.5, "formation_energy_eV_per_atom": -0.827, "structure_is_from": "Alexandria"}, {"formula": "ZrNiAl", "space_group": "P-62m", "share_of_atoms": 0.25, "formation_energy_eV_per_atom": -0.677, "structure_is_from": "the Materials Project"}, {"formula": "Zr3NiRh2Al3", "space_group": "P-62m", "share_of_atoms": 0.25, "formation_energy_eV_per_atom": -0.845, "structure_is_from": "OQMD"}], "energy_above_that_mixture_meV_per_atom": 5}, "structure": {"cell": {"a": 7.113, "c": 3.535}, "sites": [["Zr", "3j", 0.0168, 0.4057, 0], ["Ni", "1a", 0, 0, 0], ["Rh", "1d", "1/3", "2/3", 0.5], ["Au", "1f", "2/3", "1/3", 0.5], ["Al", "3k", 0.2439, 0.2406, 0.5]], "relaxed_in": "r²SCAN", "before_relaxation": {"source": "a calculated one from the Open Quantum Materials Database", "space_group": "P-6", "cell": {"a": 7.17, "c": 3.542}, "sites": [["Zr", "3j", 0.0176, 0.4041, 0], ["Ni", "1a", 0, 0, 0], ["Rh", "1d", "1/3", "2/3", 0.5], ["Au", "1f", "2/3", "1/3", 0.5], ["Al", "3k", 0.2466, 0.2425, 0.5]]}}, "notes_on_the_results": {"notes": ["No lower state came from starting with parallel spins."]}, "run_times": {"relaxation_and_ground_state": ["The learned potential PET-OMat, first guess at the structure, which DFT may not use (9 atoms): 13 s on 4 vCPUs (AMD EPYC).", "Our DFT code, r²SCAN single point, 5 runs (9 atoms): from 9 s (250 k-points, light settings) to 27 s (686 k-points) on 4 vCPUs (AMD EPYC), summing to 87 s.", "Our DFT code, r²SCAN relaxation, 2 runs (9 atoms): 10 s (270 k-points, 6 steps) and 15 s (686 k-points, 4 steps) on 16 vCPUs (AMD EPYC).", "Our DFT code, r²SCAN single point with band energies (9 atoms, 396 k-points, bands at 176 k-points): 11 s on 16 vCPUs (AMD EPYC).", "Our DFT code, r²SCAN single point with density of states (9 atoms, 128 k-points, 1,024-point k-mesh for the density of states): 21 s on 4 vCPUs (AMD EPYC).", "Our DFT code, r²SCAN+SOC single point with density of states (9 atoms, 128 k-points, 1,024-point k-mesh for the density of states): 20 s on 16 vCPUs (AMD EPYC).", "Together these used 23 vCPU-minutes."]}}